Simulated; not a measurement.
{"formula": "Zn3TeO6", "space_group": "R3", "property": "second-order optical susceptibility", "method": {"name": "r²SCAN perturbation theory to third order, for the electrons at low frequency with the ions held", "program": "The DFT code, with our own scripts for the figures over directions", "known_error": "In our tests on 17 crystals with gaps over 1.5 eV in r²SCAN, a main entry was typically 15% from the one measured with infrared light and at worst 3 times it, in NaNO₂, and small entries were far rougher."}, "notes": ["The response has local fields but no excitons, and keeps r²SCAN's own gap, which is about 2.0 eV on its k-mesh, though a mesh can miss the band edges.", "d is half of χ⁽²⁾, in Voigt's notation with x along a and z along c. Symmetry, and Kleinman's at low frequency, gives the entries that aren't listed, and all change sign in the inverted crystal.", "A powder's d is Kurtz and Perry's root mean square over orientations, which ignores phase matching. The largest d is a size, without its sign.", "Miller's ratio is the powder's d over the cube of the mean linear susceptibility.", "r²SCAN can make the gap of an oxide of Zn far too narrow and the electrons' response too large, as in our tests it made ZnO's d₃₃ three times what Zu et al. (arXiv:2304.14532) measured.", "The values leave out spin–orbit coupling.", "The remaining notes are on the crystal's structure and ground state.", "The gap of an oxide of Zn, Cd, In or tetravalent Sn in r²SCAN is often half the real one."], "caution": "The crystal's structure or ground state is in some doubt; see the notes after the results.", "values": {"powder_d_pm_per_V": 1.7, "largest_d_with_pump_and_harmonic_polarised_alike_pm_per_V": 2.4, "light_polarised_for_that_d": "at θ = 70° from z and φ = 57° from x", "d_pm_per_V": {"d11": -1.96, "d33": 1.04, "d31": 0.79, "d22": -0.28}, "refractive_indices_for_light_polarised": {"across c": 2.07, "along c": 2.037}, "miller_ratio_pm_per_V": 0.05}, "structure": {"cell": {"a": 5.19, "c": 13.794}, "sites": [["Zn", "3a", 0, 0, 0], ["Zn", "3a", 0, 0, 0.2201], ["Zn", "3a", 0, 0, 0.4919], ["Te", "3a", 0, 0, 0.7068], ["O", "9b", 0.0321, 0.6994, 0.7786], ["O", "9b", 0.0452, 0.3708, 0.2844]], "relaxed_in": "r²SCAN", "starting_structure": "a calculated one from the Open Quantum Materials Database"}, "ground_state": {"method": "r²SCAN", "program": "dft", "energy_above_hull_meV_per_atom": 30, "magnetic_order": "none"}, "notes_on_the_results": {"notes": ["The remaining notes are on the crystal's structure and ground state.", "The crystal lies 30 meV per atom above another structure of this formula, one built by analogy with a form of Zn₂CoTeO₆, in space group C2/c.", "Another structure of this formula, a measured one (COD 2211529) in space group C2/c, lies 23 meV per atom below the crystal."]}, "run_times": {"this_property": ["r²SCAN DFPT Raman tensors and χ⁽²⁾ with their ground state (10 atoms, 5×5×5 k-mesh, further k-points of its own for the field's response): 5.6 min on 16 vCPUs (Intel Xeon)."]}}